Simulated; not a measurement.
{"formula": "Rb4PbU3O12", "space_group": "Im-3m", "property": "electric field gradients and quadrupole couplings", "method": {"name": "r²SCAN", "program": "dft", "known_error": "In our tests on 74 crystals, 83 quadrupole couplings of various elements lay typically 10% from the measured ones, and within 25% four times in five, though small ones can be far off."}, "notes": ["The gradients are for atoms at rest. Vzz is the tensor's principal value of largest size. A coupling is the size of eQVzz/h, for the isotope's tabulated quadrupole moment Q (Stone, IAEA, INDC(NDS)-0833, 2021). A site's number counts its element's sites in the structure's order. The gradients are calculated with harder PAW data than usual, which can change the gradients at elements other than U by about a tenth.", "Spin–orbit coupling is left out, which can move the gradients at and beside Pb and U. In our tests it moved some heavy elements' by next to nothing, and Bi's in Bi₂Se₃ by over half.", "The remaining notes are on the crystal's structure and ground state.", "Where empty 5f levels set the gap, that in r²SCAN can be far narrower than a hybrid functional's, and we haven't tested it against measurement.", "With spin–orbit coupling a gap in r²SCAN is usually too narrow, so it needn't be nearer the real one than the gap without."], "values": {"sites": {"Rb": {"Vzz_1e21_V_per_m2": 2.66, "asymmetry": 0.0, "isotope": "87Rb", "quadrupole_coupling_size_MHz": 8.59, "highest_NQR_line_MHz": 4.29}, "Pb": {"Vzz_1e21_V_per_m2": 0.0}, "U": {"Vzz_1e21_V_per_m2": 35.1, "asymmetry": 0.0, "Vzz_axis": "along ⟨100⟩ (towards a neighbouring O)"}, "O1": {"Vzz_1e21_V_per_m2": 2.53, "asymmetry": 0.0, "isotope": "17O", "quadrupole_coupling_size_MHz": 1.57, "highest_NQR_line_MHz": 0.47}, "O2": {"Vzz_1e21_V_per_m2": 3.16, "asymmetry": 0.0, "isotope": "17O", "quadrupole_coupling_size_MHz": 1.96, "highest_NQR_line_MHz": 0.587}}}, "structure": {"cell": {"a": 8.787}, "sites": [["Rb", "8c", 0.25, 0.25, 0.25], ["Pb", "2a", 0, 0, 0], ["U", "6b", 0, 0.5, 0.5], ["O", "12d", 0.25, 0, 0.5], ["O", "12e", 0.2806, 0, 0]], "relaxed_in": "r²SCAN", "starting_structure": "a calculated one from the Alexandria database"}, "ground_state": {"method": "r²SCAN", "program": "dft", "energy_above_hull_meV_per_atom": 0, "magnetic_order": "none"}, "notes_on_the_results": {"notes": ["Among the atoms of U, Vzz lies along 3 different directions."]}, "run_times": {"this_property": ["r²SCAN single point with electric field gradients (20 atoms, 5×5×5 k-mesh, 800 eV cutoff): 1.9 min on 4 vCPUs (Intel Xeon)."]}}